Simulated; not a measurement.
{"formula": "NaZnInF4", "space_group": "P2_1/m", "property": "spin–orbit splittings at the band edges", "method": {"name": "r²SCAN with spin–orbit coupling", "program": "dft", "known_error": "In our tests on 11 semiconductors with no atom heavier than tellurium, r²SCAN's split-off energies were typically 5% under the measured ones (in Carrier and Wei, arXiv:cond-mat/0403409), while its gaps are usually too narrow, and its spin splittings have had only one test against measurement (Sakano et al., arXiv:1205.3005)."}, "notes": ["The bands, and so the gap, were made self-consistent with spin–orbit coupling, with no atom moved.", "The crystal has an inversion, which with time reversal keeps every level twofold, so no band's spins are split.", "Coordinates of k are in the reciprocal axes of the conventional cell.", "The remaining notes are on the crystal's structure and ground state.", "The gap of a halide in r²SCAN is typically 25 to 35% too narrow, by our tests."], "values": {"r²SCAN_gap_without_the_coupling_eV": 3.68, "r²SCAN_gap_with_the_coupling_eV": 3.68, "valence_top_at": "Γ", "conduction_bottom_at": "zone-boundary point k = (0, 0, 0.5)", "valence_spin_splitting_meV": 0, "valence_spin_splitting_coefficient_α_eV_Å": 0, "conduction_spin_splitting_meV": 0, "conduction_spin_splitting_coefficient_α_eV_Å": 0}, "structure": {"cell": {"a": 5.039, "b": 5.346, "c": 7.745, "beta": 95.01}, "sites": [["Na", "2e", 0.2179, 0.25, 0.4756], ["Zn", "2e", 0.7176, 0.25, 0.1379], ["In", "2e", 0.8102, 0.25, 0.8229], ["F", "2e", 0.3628, 0.25, 0.2034], ["F", "2e", 0.6441, 0.25, 0.5754], ["F", "4f", 0.1009, 0.0068, 0.7142]], "relaxed_in": "r²SCAN", "starting_structure": "a calculated one from the Alexandria database"}, "ground_state": {"method": "r²SCAN", "program": "dft", "energy_above_hull_meV_per_atom": 43, "magnetic_order": "none"}, "notes_on_the_results": {"notes": ["Without the coupling, neither edge is a threefold level that lies clear of the other bands, so no split-off energy is given."]}, "run_times": {"this_property": ["r²SCAN+SOC single point with band energies (14 atoms, 48 k-points, with a search for the band edges over many further k-points): 11 s on 16 vCPUs (Intel Xeon)."]}}